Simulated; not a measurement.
{"formula": "Cu2SiTe4", "space_group": "I-42m", "property": "band gap", "method": {"name": "HSE06, without phonons or spin–orbit coupling", "program": "dft", "known_error": "In our tests HSE06 closed several narrow gaps, of up to 0.3 eV, and an optical one of 0.75 eV. A zero can also be false where the real crystal has a lower symmetry."}, "notes": ["The calculation keeps the crystal's symmetry, so it could miss a gap that needs orbitals or charges to order, or atoms to pair."], "values": {"band_gap_eV": 0.0, "band_gap_with_spin_orbit_eV": null}, "structure": {"cell": {"a": 5.863, "c": 10.984}, "sites": [["Cu", "4d", 0, 0.5, 0.25], ["Si", "2a", 0, 0, 0], ["Te", "8i", 0.2381, 0.2381, 0.3803]], "relaxed_in": "r²SCAN+rVV10", "starting_structure": "a calculated one from the Alexandria database"}, "ground_state": {"method": "r²SCAN+rVV10", "program": "dft", "energy_above_hull_meV_per_atom": 48, "band_gap_eV": 0.0, "band_gap_with_spin_orbit_eV": 0.0, "magnetic_order": "none"}, "notes_on_the_results": {"notes": ["HSE06 with spin–orbit coupling wasn't run, since so plain a metal would have no gap with it either.", "The remaining notes are on the crystal's structure and ground state.", "Spin–orbit coupling takes the ground state's density of states at the Fermi level from 0.59 to 0.46 per eV per atom."]}, "run_times": {"this_property": ["HSE06 single point with band energies (7 atoms, 75 k-points, bands at 7 k-points): 25 s on 16 vCPUs (AMD EPYC).", "HSE06 single point (7 atoms, 75 k-points): 11 s on 16 vCPUs (AMD EPYC).", "Together these used 9.6 vCPU-minutes."]}}